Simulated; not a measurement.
{"formula": "Zr2Fe2Ni5", "space_group": "C2/m", "property": "orbital make-up of the electronic states", "method": {"name": "r²SCAN, with Löwdin's projections of the states", "program": "our DFT code", "known_error": "In our tests on 61 crystals, our DFT code and VASP agreed within 0.05 eV on a centre and 1 point on a share nine times in ten, but another choice of orbitals often changes a share by 10 to 60% of itself, and typically moves a centre by 0.1 eV, or by 0.3 for an early metal's d and 0.7 for a metal's p."}, "notes": ["Our DFT code projects the states on free atoms' orbitals, made orthogonal by Löwdin's method, and our own script averages over energy, so counts and shares are approximate.", "A shell's centre is the mean energy of the middle 80% of its filled states, over all its element's atoms, and its marks are the means around their 10% and 90% points. Its count includes its share of the bonds, so a formally empty shell has one too.", "Energies are from the Fermi level, and states are counted down to −12 eV, or −17 for Zr 4d. A shell may have gaps between its marks, so its centre is a mean and needn't be a level. Weight in a distant band can pull a mark far out, and the centre too.", "Densities of states are of both spins, and are converged to about 5%, except beside narrow peaks and in dips. Those at the Fermi level are averaged over about 0.1 eV, so beside a steep edge they take in its tail.", "The rest of the states lies in shells that aren't named, such as most elements' outer s, or in no orbital, as between the atoms. Most metals' empty p shells aren't projected on, so their neighbours' counts and shares take in part of that weight.", "The remaining notes are on the crystal's structure and ground state.", "r²SCAN puts the magnetic metals Cr, Fe and Co too low in energy beside many of their compounds, so one that has been made can seem unstable, most of all where that element is among its competing phases.", "r²SCAN can give a metal moments that are too large, or that the real one lacks, and can choose the wrong order."], "structure": {"cell": {"a": 4.642, "b": 8.381, "c": 6.357, "beta": 107.63}, "sites": [["Zr", "4i", 0.3782, 0, 0.722], ["Fe", "4e", 0.25, 0.25, 0], ["Ni", "2a", 0, 0, 0], ["Ni", "8j", 0.1421, 0.1662, 0.3432]], "relaxed_in": "r²SCAN", "starting_structure": "a calculated one, made by putting other elements into a structure from the Materials Project or the Crystallography Open Database and relaxing it with the learned potential PET-OMat"}, "values": {"filled_shells": {"Zr 4d": {"electrons_per_atom": 3.2, "centre_eV": -2.65, "lower_mark_eV": -4.9, "upper_mark_eV": -0.6}, "Fe 3d": {"electrons_per_atom": 6.7, "centre_eV": -2.98, "lower_mark_eV": -4.8, "upper_mark_eV": -0.9}, "Ni 3d": {"electrons_per_atom": 8.8, "centre_eV": -2.17, "lower_mark_eV": -3.7, "upper_mark_eV": -0.9}}, "states_at_the_fermi_level_per_eV_per_atom": 0.56, "mean_states_per_eV_per_atom_in_ranges_from_the_fermi_level": {"−1.5 to 0 eV": 1.33, "−0.3 to 0 eV": 0.63, "0 to 0.3 eV": 0.69, "0 to 1.5 eV": 0.75}, "shares_at_the_fermi_level_percent": {"Ni 3d": 37, "Zr 4d": 25, "Fe 3d": 21, "the rest": 17}, "states_at_the_fermi_level_per_eV_per_atom_of_its_element": {"Zr 4d": 0.63, "Fe 3d": 0.53, "Ni 3d": 0.37}}, "ground_state": {"method": "r²SCAN", "program": "our DFT code", "energy_above_hull_meV_per_atom": 36, "magnetic_order": "ferromagnetic"}, "notes_on_the_results": {"notes": ["Within 1.5 eV of the Fermi level the density of states, per eV and atom and averaged over about 0.1 eV, is highest (2.20) at the lower end of that range. Within 1.5 eV of the Fermi level it is lowest (0.51) at +1.30 eV."]}, "run_times": {"this_property": ["Our DFT code, r²SCAN single point with density of states (9 atoms, 486 k-points, 3,179-point k-mesh for the density of states, spin-polarised): 3.2 min on 16 vCPUs (Intel Xeon)."]}}